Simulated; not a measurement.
{"subject": "Diffusion of one Ta adatom on Mo(110)", "series": ["Adatoms on Mo(110), in which the adatom changes", "Ta adatoms on metals' bcc (110) faces, in which the substrate's metal changes"], "substrate": "The cell has Mo₆₄ and one adatom, in 10.89 × 10.89 Å at 109°, and is 22.2 Å high. It was cut from the bcc crystal (a = 3.143 Å in r²SCAN+rVV10), with close-packed rows along x, and its lowest 32 atoms are held. The clean slab was relaxed in each semilocal method, also from one random shake, which found nothing lower by over 0.02 eV. No other reconstruction was tried, whatever the real face does.", "method": {"r²SCAN+rVV10": "Plane-wave PAW in the DFT code, with a cutoff of 450 eV (the middle of a smooth one), 3 × 3 k-points centred on Γ, Gaussian smearing of 0.15 eV extrapolated to zero, and a dipole correction. Sites and saddles were run without spin, unless a test of each found a lower magnetic state. Each site and saddle is converged to 0.03 eV/Å on DFT's own forces, and each saddle's DFT curvature along its path is negative or nearly zero, unless a doubt says otherwise. Forces had an SCF tolerance of 1e-6 eV an atom, which is looser than the default. Each energy had the default, and the program's search for lower electronic states.", "PBEsol": "Converged in the same way at its own lattice constant (-0.4%), with a cutoff of 420 eV. Its points began at r²SCAN+rVV10's, and it had no search of its own for other sites or paths.", "RPBE": "Converged in the same way at its own lattice constant (+1.0%), with a cutoff of 420 eV. Its points began at r²SCAN+rVV10's, and it had no search of its own for other sites or paths.", "search": "The learned potential PET-MAD-S v1.6.0 and then PET-OMat-S v1.0.0, corrected to this case's 10 r²SCAN+rVV10 points, proposed the structures. From 6 unlike places it found 1 site and traced 2 paths between sites, and 2 exchanges with one surface atom, of which DFT followed the lowest if it came within about 0.6 eV of the hops. Every energy here is DFT's, but which sites a saddle joins, and the stability of each point in other directions, rest on that corrected potential. An exchange that DFT didn't follow can still end far below the adatom's lowest site.", "left_out": "The energies have no zero-point or thermal part, and no spin–orbit coupling. The cell is neutral, and the surface has no defects but those named."}, "known_errors": ["Against 87 measured barriers on flat faces, mostly of metals, r²SCAN+rVV10's median error is 26% (0.08 eV), more often too high than too low, which misses our mark of 20%. Between cases that share an adatom or a substrate and differ by over 0.1 eV, it has the right order in 169 of 186 pairs, with a mean error of 47% of the mean difference. The measurements have errors too, and those of different laboratories sometimes differ severalfold. On the 67 that all three have, the median errors are 25% in r²SCAN+rVV10, 26% in PBEsol and 19% in RPBE.", "Against 26 measured adsorption energies of metal atoms, nearly all on metals, r²SCAN+rVV10's median error is 26% (0.53 eV; always guessing the measured median gives 15%), and it binds too strongly in 21. That misses our mark of 10%.", "A harder search from other starts, begun on another potential, was made for 24 random cases of this sort. It changed none of 31 barriers by over 0.03 eV, and 2 more had a value in only one of the searches. Rearranged structures are only met by chance, and it met one over 0.1 eV below the usual search's lowest in 1 of those cases. In one its lowest site was 1.6 eV (20%) higher.", "In 15 random cases on flat metals, two more layers with a finer k-mesh and more vacuum changed barriers by a mean of 0.01 eV (2% of their mean size) and at most 0.03 eV, and adsorption energies by a mean of 0.04 eV (1% or less of their mean size) and at most 0.14 eV. In 1 case the larger cell gave no barrier. In one more the two cells' lowest sites were unlike structures, 2.8 eV apart.", "In 11 random cases on flat metals, a wider cell changed barriers by a mean of 0.01 eV (3% of their mean size) and at most 0.07 eV, and adsorption energies by a mean of 0.04 eV (1% of their mean size) and at most 0.11 eV. In one more the two cells' lowest sites were unlike structures, 1.1 eV apart."], "meanings": "An adsorption energy is from the clean slab and the free atom, and is negative where the atom binds. A barrier for hopping is the highest saddle on the lowest route that was found from the adatom's lowest site to a copy of it, less that site's energy. A structure counts as rearranged, and not as a site, if an atom of the slab has left its place, or if the adatom lies over 2 Å below where it would touch the slab from above (by covalent radii).", "energies_eV": {"barrier for hopping, in the easiest direction": {"r²SCAN+rVV10": 0.539, "PBEsol": 0.534, "RPBE": 0.512}, "adsorption energy": {"r²SCAN+rVV10": -7.051, "PBEsol": -7.678, "RPBE": -6.384}}, "agreement_between_methods": ["The barrier for hopping spans 0.027 eV among these 3 methods, or 5% of their mean size.", "The adsorption energy spans 1.294 eV among these 3 methods, or 18% of their mean size.", "They agree on the sign of each energy that more than one of them gives."], "rates_per_second": {"about": "At 25, 100, 250 and 400 °C, for crossing one copy of that saddle from the site that its barrier counts from, by transition-state theory with no tunnelling or recrossing. Every method takes r²SCAN+rVV10's prefactors, which treat the adatom alone, on a held slab, as a quantum harmonic oscillator. The prefactors haven't been checked against measurements, and an error of 0.1 eV in a barrier changes a rate 49-fold at 25 °C and 5.6-fold at 400 °C.", "hopping, in the easiest direction": {"prefactor": "1.3e12, 1.3e12, 1.3e12, 1.3e12 (from vibrations of 1.3, 2.9 and 5.1 THz at the site, and 2.7 and 5.2 THz across the saddle)", "r²SCAN+rVV10": "1.0e3, 7.0e4, 8.6e6, 1.2e8", "PBEsol": "1.3e3, 8.2e4, 9.6e6, 1.3e8", "RPBE": "3.0e3, 1.6e5, 1.6e7, 2.0e8", "fastest_over_slowest": "2.9, 2.3, 1.8, 1.6"}}, "routes_in_r²SCAN+rVV10": {"barrier for hopping, in the easiest direction": "Routes of this height span the whole plane. On the corrected potential one of them has 1 move, of 2.7 Å, and advances by (-0.9, 2.6) Å."}, "sites_and_saddles_in_r²SCAN+rVV10": {"lowest site": {"place": "a long bridge (the lattice's own site)", "nearest_neighbours_A": "2 Mo at 2.48, 2 Mo at 2.80", "height_over_the_clean_slab's_outermost_atom_A": 1.89, "most_displaced_atom_of_the_slab": "Mo, by 0.12 Å", "adatom's_Bader_charge_e": 0.25, "adatom's_Hirshfeld_moment_muB": 0.0, "change_in_the_work_function_eV": -0.53, "atoms_around_the_adatom_A": "Ta 0.00 0.00 0.00; Mo 0.93 1.31 -1.89; Mo -0.93 -1.31 -1.89; Mo -1.77 1.25 -1.77; Mo 1.77 -1.25 -1.77; Mo 0.00 0.00 -4.06"}, "saddle of the hop": {"energy_over_the_lowest_site_eV": 0.539, "place": "a short bridge", "nearest_neighbours_A": "2 Mo at 2.42", "height_over_the_clean_slab's_outermost_atom_A": 1.91, "most_displaced_atom_of_the_slab": "Mo, by 0.11 Å", "adatom's_Bader_charge_e": 0.26, "adatom's_Hirshfeld_moment_muB": 0.0, "change_in_the_work_function_eV": -0.48, "adatom's_rough_share_of_the_motion_along_the_path": 0.96, "atoms_around_the_adatom_A": "Ta 0.00 0.00 0.00; Mo 0.43 -1.39 -1.94; Mo -0.44 1.39 -1.94; Mo 2.21 1.23 -1.83; Mo -2.22 -1.23 -1.83; Mo 3.16 -1.29 -1.86; Mo -3.17 1.29 -1.86"}}, "clean_surface": {"work_function_eV": {"r²SCAN+rVV10": 4.75, "PBEsol": 4.72, "RPBE": 4.43}, "top_layer's_d_band_centre_from_the_Fermi_level_eV": {"r²SCAN+rVV10": {"Mo": -0.22}}}, "free_atom": {"moment_muB": {"r²SCAN+rVV10": 3.0, "PBEsol": 3.0, "RPBE": 3.0}}, "run_times": ["r²SCAN+rVV10 relaxation of a bulk metal in the DFT code (1 atoms): 9 s on 8 vCPUs (AMD EPYC).", "r²SCAN+rVV10 relaxation of a clean slab (64 atoms): 388 s on 16 vCPUs (AMD EPYC).", "search for sites and paths on the learned potential PET-MAD-S v1.6.0 (65 atoms): 201 s on 8 vCPUs (AMD EPYC).", "r²SCAN+rVV10 single points that steer the search in the DFT code, 3 runs (65 atoms): 34 to 343 s each on 16 vCPUs (AMD EPYC, Intel Xeon).", "search for sites and paths on the learned potential PET-OMat-S v1.0.0, corrected to the DFT points so far, 3 runs (65 atoms): 94 to 255 s each on 8 vCPUs (AMD EPYC, Intel Xeon).", "r²SCAN+rVV10 points that settle a minimum, and its search for lower states, in the DFT code (65 atoms): 816 s on 16 vCPUs (AMD EPYC 9755).", "r²SCAN+rVV10 points that settle a saddle, and its search for lower states, in the DFT code (65 atoms): 618 s on 16 vCPUs (AMD EPYC).", "r²SCAN+rVV10 single point of a clean slab, with the search for lower states, in the DFT code (64 atoms): 391 s on 16 vCPUs (AMD EPYC).", "r²SCAN+rVV10 states of a free atom in the DFT code (1 atoms): 49 s on 8 vCPUs (AMD EPYC).", "r²SCAN+rVV10 single points for the adatom's vibrations in the DFT code, 2 runs (65 atoms): 176 to 320 s each on 16 vCPUs (AMD EPYC).", "PBEsol relaxation of a bulk metal in the DFT code (1 atoms): 7 s on 8 vCPUs (AMD EPYC).", "PBEsol relaxation of a clean slab, 2 runs (64 atoms): 19 to 195 s each on 16 vCPUs (AMD EPYC).", "PBEsol single point of a clean slab, with the search for lower states, in the DFT code (64 atoms): 199 s on 16 vCPUs (AMD EPYC).", "PBEsol states of a free atom in the DFT code (1 atoms): 16 s on 8 vCPUs (AMD EPYC).", "PBEsol points that settle a minimum, and its search for lower states, in the DFT code (65 atoms): 363 s on 16 vCPUs (AMD EPYC 9755).", "PBEsol points that settle a saddle, and its search for lower states, in the DFT code (65 atoms): 305 s on 16 vCPUs (Intel Xeon).", "RPBE relaxation of a bulk metal in the DFT code (1 atoms): 7 s on 8 vCPUs (AMD EPYC).", "RPBE relaxation of a clean slab, 2 runs (64 atoms): 21 to 323 s each on 16 vCPUs (AMD EPYC).", "RPBE single point of a clean slab, with the search for lower states, in the DFT code (64 atoms): 215 s on 16 vCPUs (AMD EPYC).", "RPBE states of a free atom in the DFT code (1 atoms): 17 s on 8 vCPUs (AMD EPYC).", "RPBE points that settle a minimum, and its search for lower states, in the DFT code (65 atoms): 213 s on 16 vCPUs (AMD EPYC).", "RPBE points that settle a saddle, and its search for lower states, in the DFT code (65 atoms): 547 s on 16 vCPUs (Intel Xeon)."]}